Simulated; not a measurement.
{"material": "amorphous Ni₅₇Ta₄₃", "nominal_atomic_percent": {"Ni": 57.0, "Ta": 43.0}, "how_its_cells_were_made": "The learned potential PET-MAD-S 1.6 cooled 6 melts of about 100 atoms (starting temperature 2200 to 2400 K) at 17 to 19 K/ps, with its pressure corrected to DFT's, to 45% of their starting temperature, and then to 300 K in a few ps. VASP, in r²SCAN at one k-point, without spin, then relaxed each glass's atoms and volume at 0 K. So fast a quench leaves more disorder than a real glass has, and the composition may really crystallise or unmix.", "cell": "Number 4 of 6. One cell's values scatter about the glass's.", "atoms_in_the_cell": {"Ni": 58, "Ta": 44}, "structure": {"method": "A learned potential's quench, relaxed in r²SCAN by VASP.", "cubic_cell_side_angstrom": 11.214, "positions_angstrom": {"Ni": [[7.99, 5.22, 4.71], [5.51, 3.22, 11.14], [9.71, 7.82, 2.22], [7.94, 11.15, 1.71], [9.07, 11.13, 10.54], [1.79, 7.41, 7.73], [8.75, 9.79, 8.34], [5.66, 1.59, 7.59], [9.38, 3.79, 0.45], [3.22, 2.23, 8.38], [4.63, 3.44, 6.35], [4.36, 2.37, 3.83], [7.93, 9.13, 3.15], [0.88, 2.4, 9.16], [1.9, 8.94, 9.83], [3.33, 7.75, 0.8], [0.7, 8.36, 2.74], [1.32, 10.53, 3.83], [1.24, 9.67, 7.67], [2.01, 4.44, 8.6], [7.35, 3.71, 1.96], [5.47, 10.55, 6.29], [7.06, 3.14, 9.21], [8.7, 1.43, 5.93], [4.58, 5.57, 0.1], [9.25, 6.36, 0.37], [1.44, 0.34, 6.28], [5.34, 6.91, 9.19], [5.95, 4.18, 4.26], [10.5, 8.87, 9.62], [10.99, 6.53, 8.9], [8.58, 0.32, 3.89], [9.37, 4.63, 2.82], [10.05, 9.25, 4.46], [3.16, 9.77, 5.76], [3.09, 8.67, 3.46], [10.81, 1.61, 11.19], [6.5, 10.77, 11.11], [1.63, 6.41, 3.8], [7.98, 2.88, 4.11], [10.69, 1.87, 7.19], [11.11, 5.92, 1.97], [0.43, 3.52, 1.34], [6.33, 1.52, 2.49], [2.64, 3.13, 2.36], [10.3, 10.73, 6.55], [7.01, 7.91, 7.33], [6.96, 5.5, 8.35], [9.09, 4.89, 9.44], [2.1, 1.76, 4.28], [8.01, 7.62, 5.16], [0.23, 10.32, 0.04], [6.36, 10.7, 3.89], [3.46, 5.61, 7.13], [10.84, 4.14, 7.89], [3.35, 7.16, 5.34], [3.72, 1.25, 6.02], [9.58, 2.51, 9.38]], "Ta": [[4.16, 8.17, 7.54], [7.77, 1.89, 0.08], [5.85, 5.99, 6.02], [7.94, 9.99, 5.9], [1.2, 1.22, 1.88], [1.16, 8.5, 5.28], [9.6, 2.13, 2.37], [5.11, 1.21, 9.85], [9.03, 5.86, 6.98], [10.93, 1.08, 4.62], [5.45, 9.47, 1.91], [2.74, 6.41, 9.88], [4.87, 4.04, 2.07], [10.97, 0.08, 8.89], [0.24, 4.7, 10.47], [3.87, 11.13, 3.77], [4.15, 1.02, 1.2], [0.43, 7.63, 0.22], [4.81, 4.24, 8.78], [2.26, 5.49, 1.53], [4.49, 6.71, 2.9], [10.31, 10.42, 2.21], [4.19, 9.66, 10.44], [8.4, 7.37, 9.36], [7.34, 3.57, 6.77], [1.65, 2.91, 6.47], [6.16, 7.56, 0.18], [10.25, 8.21, 7.05], [2.22, 0.53, 10.37], [2.84, 3.32, 10.9], [6.24, 1.52, 5.14], [2.35, 9.9, 1.43], [3.3, 4.63, 4.61], [7.34, 6.65, 2.68], [10.23, 6.6, 4.35], [9.9, 3.71, 5.47], [5.52, 8.54, 4.77], [7.18, 5.03, 11.05], [8.5, 9.01, 0.45], [8.09, 0.97, 8.21], [6.31, 9.87, 8.75], [3.53, 10.94, 7.98], [0.83, 5.67, 6.31], [0.65, 3.94, 3.75]]}}, "density": {"method": "The volume that VASP's r²SCAN gave after the learned potential's quench.", "known_error": "Against 31 measured amorphous metals it was 3% high on average, and its root-mean-square error in a change was 9%.", "g_per_cm3": 13.4}, "resistivity": {"method": "Calculated by the Kubo–Greenwood formula, in r²SCAN without spin, by our plane-wave PAW DFT code, at 500 eV on a shifted 3×3×3 mesh. The formula's delta function is broadened to a half-width of 0.1 eV at 1/e of its height. The conductivity is averaged over the axes. The structure is VASP's relaxed one, with no thermal motion, so the temperature enters only by the Fermi function. Spin–orbit coupling, localisation beyond the cell, and a real sample's impurities, voids and surfaces are left out.", "known_error": "It narrowly missed our bar on 93 measured amorphous metals with under 40% of Mn, Fe and Co. It was about 10% low on average, and the root-mean-square error of the logarithm was 26% (32% among films), against 53% for one constant. By a split made afterwards, the 71 that are based on transition metals give 21% against 28%, with 83% of clearly different pairs in the right order, where our bar is 85%. All ten that measure over 300 µΩ cm came out at 0.4 to 0.7 of that. Only one of the 93 held nitrogen, and none was a boride or phosphide of an early transition metal.", "cautions": ["Some of these results are doubtful; see the notes after them."], "at_300_k_microohm_cm": 171.0, "at_other_broadenings_microohm_cm": {"0.05 eV": 180.0, "0.2 eV": 162.0, "0.4 eV": 156.0}, "notes_on_the_results": {"cautions": ["In this cell, the program found no broadening at which the conductivity is level at 300 K.", "Among the checked alloys that were calculated at 100 to 200 µΩ cm, one constant did as well as this method (22%), so a small difference from another such alloy may not be real."]}}, "density_of_states": {"method": "Our sums over the same levels, in r²SCAN without spin, by our plane-wave PAW DFT code, each broadened by exp(−x²/s²) with s = 0.15 eV, and counting both spins.", "known_error": "It wasn't checked against measurements. A measured Sommerfeld coefficient is larger than the bare one, by the electrons' coupling to vibrations and spins.", "at_the_fermi_level_per_ev_and_atom": 0.77}, "run_times": ["r²SCAN ground state and Kubo–Greenwood sums in our DFT code (102 atoms): 351 s on 16 vCPUs (AMD EPYC)."]}